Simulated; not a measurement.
{"property": "core-level binding energies and their shifts (XPS)", "surface": "Ir(111), with a quarter layer of O in fcc hollows (2×2)", "species": "SiH3(NSi2H6) (trisilylamine), after a reaction on the surface. It is split into H4NSi3 (bonded to the surface's Ir and O) and 5 × H (bonded to the surface's Ir). Within the adsorbate 5 Si–H bonds opened. Within the slab 2 Ir–O bonds opened.", "structure_from": "r²SCAN+rVV10 in our DFT code relaxed it, after a search with a learned potential. That search was for the whole adsorbate and met this product on the way, so other products may lie lower, and the barrier to it wasn't calculated. In that functional it lies at -7.02 eV from the clean slab and the free adsorbate.", "series": ["Core levels of the products of the adsorption of the monoaminosilanes on Ir(111), with a quarter layer of O in fcc hollows (2×2), changing the amino group", "Core levels of the products of the adsorption of SiH3(NSi2H6) on metals with adsorbed O, changing the metal, with its usual cover of O"], "slab": "The slab was cut from the bulk crystal, with 4 atomic layers. The lowest 2 are held at the bulk's places. Here its cell has 64 Ir, 4 O, 3 Si, 9 H and N in all, on 1.02 nm², which makes 0.98 of the added species per nm².", "definition": "A binding energy is the energy that takes one electron out of that atom's core shell, with the other electrons relaxed and the nuclei held, as in the main line of an X-ray photoelectron spectrum (XPS). It counts from the Fermi level. For a shift from a gas, the clean face's work function is added. A shift is this line less the other, so that a positive one is a higher binding energy. Its initial-state part is the change in the depth of the shell's Kohn–Sham level without a hole, and its final-state part is the rest, which is negative where the hole is better screened. Satellites, multiplets and vibrations are left out.", "method": "Plane-wave PAW DFT in VASP 6.6.1, in r²SCAN, RPBE and PBEsol, all on that one structure, with a cutoff of 450 eV, real-space projectors, Gaussian smearing of 0.15 eV, a shifted 3×3 mesh, and the Coulomb kernel cut off across the vacuum. The PAW files are Ir, O, Si_GW, H and N_GW. Each energy is the difference of two self-consistent total energies, with and without the hole (ΔSCF). The hole is spherical and has no spin, and the rest of the core is frozen. The runs have no spin. The electron goes to the Fermi level. Our own classical correction, for a charge and its mirror image with the calculated dipole, takes out the repulsion of the hole's periodic images. Charges are Bader's, from critic2, and count the hole's own. They're only a rough guide to a shift, since a hole makes its atom's basin swell, and the border between two atoms of one element moves easily. So a species' gain of Bader electrons overstates what the hole draws from the slab, most of all where its atom is bonded to the surface. A bond here is a distance within about 0.4 Å of the sum of two covalent radii. For H that is 0.3 Å, so a line's fragment may be named without an H that bridges to the surface.", "scale": "The calculation gives only differences, so each functional is made to match one measured line of each element, which no shift depends on: Si 2p3/2 at 107.1 eV in SiH4 gas (our estimate from the 107.3 eV that Ozaki et al., 2016 give for Si 2p, which we take for the doublet's centre); N 1s at 405.52 eV in NH3 gas (as given by Jana and Herbert, 2023); Ir 4f7/2 at 60.8 eV from the Fermi level in iridium (as given by the X-Ray Data Booklet); O 1s at 539.9 eV in H2O gas (as given by Ozaki et al., 2016).", "known_errors": "Our lab check was on faces of metals, clean and with atoms or small molecules. r²SCAN missed 19 measured shifts of the substrate's own top atoms by 0.07 eV on average, or 20% of their mean size (RPBE by 0.06 eV and PBEsol by 0.06 eV), and by 0.1 at most, and had the right sign in 15 of the 15 of 0.2 eV or more. It missed 34 binding energies by 0.20 eV on average, or 0.05% (RPBE by 0.26 eV and PBEsol by 0.27 eV), and by 0.7 at most. In a change of those from one species or surface to another it missed by 0.29 eV, or 23% of the changes' mean size. That met our own marks. It had no case like this one, with such a species on this sort of substrate, so these values' errors may be larger. On the molecules by which we chose the PAW files, r²SCAN's shifts differed on average from those of all-electron PySCF, whose whole core relaxes, by 0.18 eV for Si (7%; 6 molecules; 0.11 eV in the final-state part alone), 0.04 eV for N (1%; 8 molecules; 0.02 eV in the final-state part alone) and 0.03 eV for O (2%; 8 molecules; 0.05 eV in the final-state part alone). No all-electron calculation has tested the frozen core of Ir. In tests on Al, Cu or Ru, a line moved by 0.02 eV on average and 0.07 at most with the holes twice as far apart, at the same coverage (6 holes, in PBEsol); by 0.01 eV on average and 0.02 at most with a finer k-mesh (6 holes, in PBEsol); by 0.04 eV on average and 0.14 at most with a cutoff of 600 eV and exact projectors (6 holes, in r²SCAN). At the top of a tall species the holes' distance moved one by 0.11 eV. No thicker slab of a metal was tested. No shift of a surface species from a free molecule was checked against measurements, and such a one also has the error of the face's vacuum level. The lines are for this coverage, and include the field of the species in the other cells. In three PBEsol tests outside metals, a quarter of the coverage moved a line by 0.14 to 0.37 eV, or 14 to 27% of the species' change to the vacuum level. A line also depends on its structure: bonds 0.02 Å shorter moved one molecule's Hf 4f by 0.22 eV.", "not_calculated": "The lines of 2 further sorts of atom in or beside the species.", "substrate": {"about": "Its own lines are of a hole in a supercell of 64 atoms of the bulk crystal, at the slab's calculated lattice. The scales' crystals have lattices of their own, so even a pure metal's line can differ a little from the one that sets its scale.", "binding_energy_eV": {"Ir 4f7/2": {"r²SCAN": 60.81, "RPBE": 60.81, "PBEsol": 60.81}}, "clean_face's_work_function_eV": {"r²SCAN": 5.71, "RPBE": 5.47, "PBEsol": 5.73}, "work_function_with_the_species_in_r²SCAN_eV": 5.16}, "lines": [{"line": "Si 2p3/2", "atom": "Si1", "which_is": "Si in H4NSi3, bonded to H and N, and to 2 Ir of the surface", "atoms_like_it_with_itself": 1, "bond_lengths_ang": {"H": [1.48], "N": [1.79], "surface Ir": [2.34, 2.35]}, "height_over_the_clean_face's_outermost_heavy_atom_ang": 0.7, "binding_energy_eV": {"r²SCAN": 100.54, "RPBE": 100.53, "PBEsol": 100.54}, "shifts": [{"from": "free SiH3(NSi2H6)'s Si bonded to 3 H and N", "eV": {"r²SCAN": -0.91, "RPBE": -1.09, "PBEsol": -0.83}, "initial-state_part_in_r²SCAN_eV": 2.16, "final-state_part_in_r²SCAN_eV": -3.07}], "in_r²SCAN": {"bader_charge_without_and_with_the_hole_e": [2.42, 1.31], "species'_gain_of_bader_electrons_with_the_hole": 1.71, "correction_for_the_hole's_images_already_included_eV": -0.01}}, {"line": "N 1s", "atom": "N2", "which_is": "N in H4NSi3, bonded to 3 Si, and to Ir of the surface", "atoms_like_it_with_itself": 1, "bond_lengths_ang": {"Si": [1.79, 1.81, 1.81], "surface Ir": [2.19]}, "height_over_the_clean_face's_outermost_heavy_atom_ang": 0.9, "binding_energy_eV": {"r²SCAN": 397.36, "RPBE": 397.42, "PBEsol": 397.6}, "shifts": [{"from": "free SiH3(NSi2H6)'s N bonded to 3 Si", "eV": {"r²SCAN": -0.8, "RPBE": -0.91, "PBEsol": -0.67}, "initial-state_part_in_r²SCAN_eV": 2.19, "final-state_part_in_r²SCAN_eV": -2.99}], "in_r²SCAN": {"bader_charge_without_and_with_the_hole_e": [-2.08, -1.68], "species'_gain_of_bader_electrons_with_the_hole": 0.88, "correction_for_the_hole's_images_already_included_eV": -0.01}}, {"line": "Si 2p3/2", "atom": "Si3", "which_is": "Si in H4NSi3, bonded to H and N, and to O and Ir of the surface", "atoms_like_it_with_itself": 1, "bond_lengths_ang": {"H": [1.48], "N": [1.81], "surface O": [1.61], "surface Ir": [2.4]}, "height_over_the_clean_face's_outermost_heavy_atom_ang": 1.0, "binding_energy_eV": {"r²SCAN": 100.37, "RPBE": 100.38, "PBEsol": 100.39}, "shifts": [{"from": "free SiH3(NSi2H6)'s Si bonded to 3 H and N", "eV": {"r²SCAN": -1.08, "RPBE": -1.23, "PBEsol": -0.98}, "initial-state_part_in_r²SCAN_eV": 1.6, "final-state_part_in_r²SCAN_eV": -2.68}], "in_r²SCAN": {"bader_charge_without_and_with_the_hole_e": [2.73, 2.06], "species'_gain_of_bader_electrons_with_the_hole": 1.33, "correction_for_the_hole's_images_already_included_eV": -0.01}}, {"line": "Si 2p3/2", "atom": "Si4", "which_is": "Si in H4NSi3, bonded to 2 H and N, and to 2 Ir of the surface", "atoms_like_it_with_itself": 1, "bond_lengths_ang": {"H": [1.48, 1.49], "N": [1.81], "surface Ir": [2.41, 2.8]}, "height_over_the_clean_face's_outermost_heavy_atom_ang": 1.0, "binding_energy_eV": {"r²SCAN": 99.99, "RPBE": 100.05, "PBEsol": 100.07}, "shifts": [{"from": "free SiH3(NSi2H6)'s Si bonded to 3 H and N", "eV": {"r²SCAN": -1.46, "RPBE": -1.57, "PBEsol": -1.3}, "initial-state_part_in_r²SCAN_eV": 1.41, "final-state_part_in_r²SCAN_eV": -2.87}], "in_r²SCAN": {"bader_charge_without_and_with_the_hole_e": [2.41, 1.52], "species'_gain_of_bader_electrons_with_the_hole": 1.2, "correction_for_the_hole's_images_already_included_eV": -0.01}}, {"line": "Ir 4f7/2", "atom": "Ir5", "which_is": "surface Ir bonded to H and 9 Ir, and to Si of the species", "atoms_like_it_with_itself": 3, "bond_lengths_ang": {"H": [1.6], "Ir": "2.70 to 2.83", "species Si": [2.35]}, "height_over_the_clean_face's_outermost_heavy_atom_ang": -1.1, "binding_energy_eV": {"r²SCAN": 60.73, "RPBE": 60.71, "PBEsol": 60.68}, "shifts": [{"from": "the substrate's own line", "eV": {"r²SCAN": -0.07, "RPBE": -0.1, "PBEsol": -0.13}, "initial-state_part_in_r²SCAN_eV": -0.38, "final-state_part_in_r²SCAN_eV": 0.31}], "in_r²SCAN": {"bader_charge_without_and_with_the_hole_e": [-0.41, -0.53], "range_of_the_like_atoms'_initial-state_shifts_from_this_one_eV": [-0.1, 0.17], "correction_for_the_hole's_images_already_included_eV": 0.0}}, {"line": "O 1s", "atom": "O6", "which_is": "surface O bonded to Ir, and to Si of the species", "atoms_like_it_with_itself": 1, "bond_lengths_ang": {"Ir": [2.06], "species Si": [1.61]}, "height_over_the_clean_face's_outermost_heavy_atom_ang": 0.8, "binding_energy_eV": {"r²SCAN": 529.26, "RPBE": 529.34, "PBEsol": 529.53}, "in_r²SCAN": {"bader_charge_without_and_with_the_hole_e": [-1.3, -0.84], "correction_for_the_hole's_images_already_included_eV": -0.01}}, {"line": "Ir 4f7/2", "atom": "Ir7", "which_is": "surface Ir bonded to H, O and 9 Ir", "atoms_like_it_with_itself": 2, "bond_lengths_ang": {"H": [1.79], "O": [2.06], "Ir": "2.70 to 2.74"}, "height_over_the_clean_face's_outermost_heavy_atom_ang": -1.2, "binding_energy_eV": {"r²SCAN": 60.7, "RPBE": 60.71, "PBEsol": 60.7}, "shifts": [{"from": "the substrate's own line", "eV": {"r²SCAN": -0.1, "RPBE": -0.1, "PBEsol": -0.1}, "initial-state_part_in_r²SCAN_eV": -0.15, "final-state_part_in_r²SCAN_eV": 0.05}], "in_r²SCAN": {"bader_charge_without_and_with_the_hole_e": [0.25, 0.08], "correction_for_the_hole's_images_already_included_eV": 0.0}}, {"line": "Ir 4f7/2", "atom": "Ir8", "which_is": "surface Ir bonded to O and 9 Ir, and to Si of the species", "atoms_like_it_with_itself": 2, "bond_lengths_ang": {"O": [2.07], "Ir": "2.66 to 2.85", "species Si": [2.41]}, "height_over_the_clean_face's_outermost_heavy_atom_ang": -1.1, "binding_energy_eV": {"r²SCAN": 60.74, "RPBE": 60.73, "PBEsol": 60.72}, "shifts": [{"from": "the substrate's own line", "eV": {"r²SCAN": -0.07, "RPBE": -0.08, "PBEsol": -0.09}, "initial-state_part_in_r²SCAN_eV": -0.23, "final-state_part_in_r²SCAN_eV": 0.16}], "in_r²SCAN": {"bader_charge_without_and_with_the_hole_e": [-0.18, -0.3], "correction_for_the_hole's_images_already_included_eV": 0.0}}], "agreement_of_the_functionals": {"shifts_whose_sign_they_agree_on": 4, "shifts_whose_sign_they_disagree_on": 0, "other_shifts_within_0.1_eV_of_zero_in_one_or_more": 3, "their_mean_span": "0.16 eV, or 24% of the shifts' mean size"}, "clean_face's_top_atoms'_binding_energies_in_r²SCAN_eV": ["O bonded to 3 Ir, 0.0 Å deep: 530.22", "Ir bonded to O and 9 Ir, 1.2 Å deep: 60.71", "Ir bonded to 9 Ir, 1.3 Å deep: 60.08", "Ir bonded to 12 Ir, 3.4 Å deep: 60.88"], "structure": {"about": "In Å, with z along the outward normal. The atoms with lines are numbered, and the rest of the species and the slab's nearest atoms follow.", "cell_ang": [[10.844, 0.0, 0.0], [-5.422, 9.391, 0.0], [0.0, 0.0, 21.0]], "atoms": ["Si1 0.00 0.00 0.00", "N2 1.53 -0.89 0.24", "Si3 3.15 -0.08 0.30", "Si4 1.73 -2.69 0.32", "Ir5 -1.23 -0.92 -1.77", "O6 2.89 1.50 0.13", "Ir7 5.59 1.45 -1.88", "Ir8 2.80 -3.25 -1.76", "H 2.85 -2.88 1.29", "H 0.52 -3.24 0.96", "H -0.56 0.34 1.33", "H 3.75 -0.40 1.61", "H -1.60 -1.26 -0.25", "H 5.01 2.70 -0.74", "Ir 2.87 1.51 -1.93", "O 6.97 0.64 -0.59", "O 4.31 -4.07 -0.61", "H 4.79 -1.29 -0.28", "H 0.36 2.08 -0.30", "Ir 1.52 -0.92 -1.95", "Ir 0.15 1.52 -1.78", "Ir 4.21 -0.89 -1.70", "O -1.27 -4.02 -0.59", "Ir 0.13 -3.27 -1.90", "Ir 1.53 -5.60 -1.88", "Ir 4.23 2.23 -4.08", "Ir -3.93 -0.93 -1.89", "Ir -2.60 -3.25 -1.90", "Ir 8.29 1.48 -1.90", "Ir 4.21 3.79 -1.87", "Ir 5.56 -0.13 -4.11", "Ir 6.94 2.23 -4.13", "Ir 1.52 -2.49 -4.08", "Ir 4.20 -5.61 -1.93", "Ir -1.19 -2.46 -4.12", "Ir -2.54 -0.12 -4.12"]}, "run_times": ["the ground state of a slab in VASP, in PBEsol and then RPBE and then r²SCAN (81 atoms): 2,703 s on 16 vCPUs (AMD EPYC).", "a core hole of a slab in VASP, in PBEsol and then RPBE and then r²SCAN, 8 runs (81 atoms): 1,541 to 2,699 s each on 16 vCPUs (AMD EPYC, Intel Xeon)."]}